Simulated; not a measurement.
{"formula": "K2CuP", "space_group": "Cmcm", "property": "orbital make-up of the electronic states", "method": {"name": "r²SCAN+rVV10, with Löwdin's projections of the states", "program": "our DFT code", "known_error": "In our tests on 61 crystals, our DFT code and VASP agreed within 0.05 eV on a centre and 1 point on a share nine times in ten, but another choice of orbitals often changes a share by 10 to 60% of itself, and typically moves a centre by 0.1 eV, or by 0.3 for an early metal's d and 0.7 for a metal's p."}, "notes": ["Our DFT code projects the states on free atoms' orbitals, made orthogonal by Löwdin's method, and our own script averages over energy, so counts and shares are approximate.", "A shell's centre is the mean energy of the middle 80% of its filled states, over all its element's atoms, and its marks are the means around their 10% and 90% points. Its count includes its share of the bonds, so a formally empty shell has one too.", "Energies are from the valence-band top, and states are counted down to −12 eV, or −17 for K 3p and P 3p. A shell may have gaps between its marks, so its centre is a mean and needn't be a level. Weight in a distant band can pull a mark far out, and the centre too.", "The shares of the highest filled and the lowest empty state are means over any states that are degenerate with them. Those within 0.3 eV can differ, since a flatter band nearby can outweigh that state.", "The remaining notes are on the crystal's structure and ground state.", "The gap in r²SCAN+rVV10 is typically 20 to 30% too narrow, by our tests."], "caution": "Some of these results are doubtful; see the notes after them.", "structure": {"cell": {"a": 9.767, "b": 7.371, "c": 5.651}, "sites": [["K", "8g", 0.1684, 0.3571, 0.25], ["Cu", "4a", 0, 0, 0], ["P", "4c", 0, 0.7668, 0.25]], "relaxed_in": "r²SCAN+rVV10", "starting_structure": "a calculated one from the Materials Project"}, "values": {"filled_shells": {"K 3p": {"electrons_per_atom": 6.0, "centre_eV": -14.86, "lower_mark_eV": -15.1, "upper_mark_eV": -14.6}, "Cu 3d": {"electrons_per_atom": 9.8, "centre_eV": -2.17, "lower_mark_eV": -3.1, "upper_mark_eV": -1.2}, "P 3p": {"electrons_per_atom": 4.7, "centre_eV": -1.72, "lower_mark_eV": -3.6, "upper_mark_eV": -0.3}}, "shares_within_0.3_eV_of_the_valence_band_top_percent": {"P 3p": 63, "Cu 3d": 25, "the rest": 12}, "shares_within_0.3_eV_of_the_conduction_band_bottom_percent": {"P 3p": 7, "Cu 3d": 1, "the rest": 92}, "shares_of_the_highest_filled_state_percent": {"P 3p": 69, "Cu 3d": 23, "the rest": 8}, "shares_of_the_lowest_empty_state_percent": {"P 3p": 4, "the rest": 96}}, "ground_state": {"method": "r²SCAN+rVV10", "program": "our DFT code", "energy_above_hull_meV_per_atom": 0, "magnetic_order": "none"}, "notes_on_the_results": {"notes": ["The highest energy at which K 3p holds most of the states is −14.53 eV, and the next band begins 4.45 eV above that.", "The rest of the states lies in shells that aren't named, such as most elements' outer s, or in no orbital, as between the atoms. At the conduction-band bottom it is so large that the named shells are a poor description. Most metals' empty p shells aren't projected on, so their neighbours' counts and shares take in part of that weight."]}, "run_times": {"this_property": ["Our DFT code, r²SCAN+rVV10 single point with density of states (8 atoms, 5×5×5 k-mesh, 10×10×10 k-mesh for the density of states): 10 s on 16 vCPUs (AMD EPYC)."]}}